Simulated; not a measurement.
{"formula": "Sr3LaTi2O8", "space_group": "P1", "property": "electric field gradients and quadrupole couplings", "method": {"name": "r²SCAN+U (U = 1.4 eV on Ti)", "program": "dft", "known_error": "In our tests on 74 crystals, none a known magnet or with a U, 83 quadrupole couplings lay typically 10% from the measured ones, but small ones can be far off, and in four salts with nearly degenerate d orbitals Fe's Mössbauer splittings were mostly 1.6 to 3 times too large."}, "notes": ["The gradients are for atoms at rest. Vzz is the tensor's principal value of largest size. A coupling is the size of eQVzz/h, for the isotope's tabulated quadrupole moment Q (Stone, IAEA, INDC(NDS)-0833, 2021). A site's number counts its element's sites in the structure's order.", "The gradients are those of the magnetic state, whose order, uneven filling of the orbitals or slight distortion can give a site a gradient or an asymmetry that the structure's symmetry forbids. Where it makes a site's atoms differ, the largest is given. An NQR line leaves out the hyperfine field of that order, which would split it.", "The remaining notes are on the crystal's structure and ground state.", "r²SCAN+U can choose the wrong magnetic order, or give one to a crystal that really has none.", "A U can give moments to a compound with one d electron that really has none, as it does the metal SrVO₃, and VO₂, whose ions really pair.", "With a U, an order of the d orbitals can distort a crystal far more than it really does."], "caution": "Some of these results are doubtful; see the notes after them.", "structure": {"cell": {"a": 5.575, "b": 5.592, "c": 6.798, "alpha": 89.96, "beta": 66.18, "gamma": 89.89}, "sites": [["Sr", "1a", 0, 0, 0], ["Sr", "1a", 0.2104, 0.5016, 0.5741], ["Sr", "1a", 0.4942, 0.4907, 0.0041], ["La", "1a", 0.7033, 0.9796, 0.5695], ["Ti", "1a", 0.3537, 0.9958, 0.2869], ["Ti", "1a", 0.8576, 0.4946, 0.2794], ["O", "1a", 0.0172, 0.4753, 0.9701], ["O", "1a", 0.0814, 0.2447, 0.3126], ["O", "1a", 0.1011, 0.7434, 0.2826], ["O", "1a", 0.2032, 0.9764, 0.611], ["O", "1a", 0.5195, 0.0166, 0.9518], ["O", "1a", 0.6016, 0.2498, 0.3038], ["O", "1a", 0.6162, 0.7451, 0.2742], ["O", "1a", 0.6856, 0.5388, 0.6147]], "relaxed_in": "r²SCAN+U (U = 1.4 eV on Ti)", "starting_structure": "a guess, made by putting other elements into another crystal's structure, and relaxing or resizing it with learned potentials"}, "values": {"sites": {"Sr1": {"Vzz_1e21_V_per_m2": -6.02, "asymmetry": 0.12, "isotope": "87Sr", "quadrupole_coupling_size_MHz": 44.4, "highest_NQR_line_MHz": 7.39}, "Sr2": {"Vzz_1e21_V_per_m2": -4.62, "asymmetry": 0.04, "isotope": "87Sr", "quadrupole_coupling_size_MHz": 34.0, "highest_NQR_line_MHz": 5.67}, "Sr3": {"Vzz_1e21_V_per_m2": -5.19, "asymmetry": 0.05, "isotope": "87Sr", "quadrupole_coupling_size_MHz": 38.3, "highest_NQR_line_MHz": 6.37}, "La": {"Vzz_1e21_V_per_m2": -12.6, "asymmetry": 0.3, "Vzz_axis": "at 22° to its shortest bond (to O)", "isotope": "139La", "quadrupole_coupling_size_MHz": 62.6, "highest_NQR_line_MHz": 13.3}, "Ti1": {"Vzz_1e21_V_per_m2": 7.57, "asymmetry": 0.17, "isotope": "49Ti", "quadrupole_coupling_size_MHz": 45.2, "highest_NQR_line_MHz": 9.66}, "Ti2": {"Vzz_1e21_V_per_m2": 2.85, "asymmetry": 0.3, "isotope": "49Ti", "quadrupole_coupling_size_MHz": 17.0, "highest_NQR_line_MHz": 3.61}, "O1": {"Vzz_1e21_V_per_m2": -0.6, "asymmetry": 0.67, "isotope": "17O", "quadrupole_coupling_size_MHz": 0.369, "highest_NQR_line_MHz": 0.103}, "O2": {"Vzz_1e21_V_per_m2": -1.18, "asymmetry": 0.21, "isotope": "17O", "quadrupole_coupling_size_MHz": 0.73, "highest_NQR_line_MHz": 0.217}, "O3": {"Vzz_1e21_V_per_m2": -1.27, "asymmetry": 0.27, "isotope": "17O", "quadrupole_coupling_size_MHz": 0.789, "highest_NQR_line_MHz": 0.233}, "O4": {"Vzz_1e21_V_per_m2": 1.4, "asymmetry": 0.71, "isotope": "17O", "quadrupole_coupling_size_MHz": 0.869, "highest_NQR_line_MHz": 0.241}, "O5": {"Vzz_1e21_V_per_m2": -0.86, "asymmetry": 0.21, "isotope": "17O", "quadrupole_coupling_size_MHz": 0.534, "highest_NQR_line_MHz": 0.159}, "O6": {"Vzz_1e21_V_per_m2": -0.88, "asymmetry": 0.75, "isotope": "17O", "quadrupole_coupling_size_MHz": 0.546, "highest_NQR_line_MHz": 0.151}, "O7": {"Vzz_1e21_V_per_m2": -1.0, "asymmetry": 0.81, "isotope": "17O", "quadrupole_coupling_size_MHz": 0.618, "highest_NQR_line_MHz": 0.169}, "O8": {"Vzz_1e21_V_per_m2": -0.48, "asymmetry": 0.72, "isotope": "17O", "quadrupole_coupling_size_MHz": 0.295, "highest_NQR_line_MHz": 0.082}}}, "ground_state": {"method": "r²SCAN+U", "program": "dft", "energy_above_hull_meV_per_atom": 1, "magnetic_order": "antiferromagnetic"}, "notes_on_the_results": {"notes": ["Where the asymmetry is near 1, Vzz's sign and axis say little.", "The remaining notes are on the crystal's structure and ground state.", "The crystal's relaxation began in space group Amm2 with 14 atoms in the primitive cell, and didn't keep that symmetry.", "The lowest calculated mixture of competing phases rests on the fitted energy of Ti, with which that metal's compounds are usually off by 0.1 eV for each of its atoms, and seldom by over 0.3. Alloys and other metal-rich compounds of Ti are left out in r²SCAN+U, and one of them might lower the mixture.", "Against the structure on which the magnetic orders were first compared, the lowest one's relaxation strains the crystal by up to 1.1%.", "The electrons with a U may settle in several states, and this is the lowest that a search found in this cell."]}, "run_times": {"this_property": ["r²SCAN+U single point with electric field gradients (28 atoms, 120 k-points, spin-polarised): 2.2 min on 16 vCPUs (AMD EPYC)."]}}